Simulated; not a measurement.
{"formula": "Cs3NpO2Cl4", "space_group": "C2/c", "property": "electric field gradients and quadrupole couplings", "method": {"name": "r²SCAN+U (U = 1 eV on Np)", "program": "dft", "known_error": "In our tests on 74 crystals, none a known magnet or with a U, 83 quadrupole couplings lay typically 10% from the measured ones, but small ones can be far off, and in four salts with nearly degenerate d orbitals Fe's Mössbauer splittings were mostly 1.6 to 3 times too large."}, "notes": ["The gradients are for atoms at rest. Vzz is the tensor's principal value of largest size. A coupling is the size of eQVzz/h, for the isotope's tabulated quadrupole moment Q (Stone, IAEA, INDC(NDS)-0833, 2021). A site's number counts its element's sites in the structure's order.", "Spin–orbit coupling is left out, which can move the gradients at and beside Np. In our tests it moved some heavy elements' by next to nothing, and Bi's in Bi₂Se₃ by over half.", "The gradients are those of the magnetic state, whose order, uneven filling of the orbitals or slight distortion can give a site a gradient or an asymmetry that the structure's symmetry forbids. Where it makes a site's atoms differ, the largest is given. An NQR line leaves out the hyperfine field of that order, which would split it.", "The remaining notes are on the crystal's structure and ground state.", "The ground state's moments on neptunium are the spins alone, without the orbital moments that spin–orbit coupling brings. The real moments on neptunium, and their order, may be quite different, or they may vanish.", "With spin–orbit coupling a gap in r²SCAN+U is usually too narrow, so it needn't be nearer the real one than the gap without.", "r²SCAN+U can choose the wrong magnetic order, or give one to a crystal that really has none."], "caution": "Some of these results are doubtful; see the notes after them.", "structure": {"cell": {"a": 15.743, "b": 7.305, "c": 12.835, "beta": 117.74}, "sites": [["Cs", "4e", 0, 0.0799, 0.25], ["Cs", "8f", 0.1521, 0.3126, 0.6286], ["Np", "4c", 0.25, 0.25, 0], ["O", "8f", 0.198, 0.1105, 0.8671], ["Cl", "8f", 0.0956, 0.1798, 0.0443], ["Cl", "8f", 0.1559, 0.4444, 0.367]], "relaxed_in": "r²SCAN+U (U = 1 eV on Np)", "starting_structure": "a measured one from the Crystallography Open Database"}, "values": {"sites": {"Cs1": {"Vzz_1e21_V_per_m2": -6.68, "asymmetry": 0.42, "isotope": "133Cs", "quadrupole_coupling_size_MHz": 0.554, "highest_NQR_line_MHz": 0.116}, "Cs2": {"Vzz_1e21_V_per_m2": -2.78, "asymmetry": 0.83, "isotope": "133Cs", "quadrupole_coupling_size_MHz": 0.231, "highest_NQR_line_MHz": 0.046}, "Np": {"Vzz_1e21_V_per_m2": null}, "O": {"Vzz_1e21_V_per_m2": 2.12, "asymmetry": 0.07, "isotope": "17O", "quadrupole_coupling_size_MHz": 1.31, "highest_NQR_line_MHz": 0.394}, "Cl1": {"Vzz_1e21_V_per_m2": 3.43, "asymmetry": 0.87, "Vzz_axis": "towards a neighbouring Np", "isotope": "35Cl", "quadrupole_coupling_size_MHz": 6.77, "highest_NQR_line_MHz": 3.79}, "Cl2": {"Vzz_1e21_V_per_m2": 3.7, "asymmetry": 0.82, "Vzz_axis": "towards a neighbouring Np", "isotope": "35Cl", "quadrupole_coupling_size_MHz": 7.31, "highest_NQR_line_MHz": 4.05}}}, "ground_state": {"method": "r²SCAN+U", "program": "dft", "energy_above_hull_meV_per_atom": 0, "magnetic_order": "ferromagnetic", "kind_of_order_is_decided_in_this_method": false}, "notes_on_the_results": {"notes": ["In 10²¹ V/m², Vzz comes out as +40.3 (asymmetry 0.05) at Np. That isn't given as a value, since the f shell may be partly filled, and this calculation can't be relied on for which of its orbitals are filled.", "By Löwdin's projections, Cl1's p orbital along the axis of Vzz holds 1.77 electrons, and the two across it 1.85 each on average; Cl2's p orbital along the axis of Vzz holds 1.76 electrons, and the two across it 1.84 each on average. These counts move charge from anions to cations, so they compare only between sites with like neighbours, and to about 0.03 electron. In our tests an imbalance of under 0.2 electron followed the gradient poorly.", "Where the asymmetry is near 1, Vzz's sign and axis say little.", "The remaining notes are on the crystal's structure and ground state.", "The magnetic order is undecided, since the lowest states are too close to rank with confidence. The spins lie 7.3 Å or more apart and hardly couple, so they would be paramagnetic at all but the lowest temperatures.", "The electrons with a U may settle in several states, and this is the lowest that a search found in this cell."]}, "run_times": {"this_property": ["r²SCAN+U single point with electric field gradients (20 atoms, 60 k-points, spin-polarised): 46 s on 16 vCPUs (AMD EPYC).", "r²SCAN+U single point (20 atoms, 60 k-points, spin-polarised): 60 s on 16 vCPUs (AMD EPYC).", "Together these used 28 vCPU-minutes."]}}